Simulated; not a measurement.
{"material": "AlN with Ga on 12.5% of the cation sites and La on 12.5% of the cation sites, stress-free", "series": ["AlN with 6 X on cation sites and 6 La on cation sites, in a cell of 48 formula units, stress-free: the element X changes", "AlN with 6 Ga on cation sites and 6 X on cation sites, in a cell of 48 formula units, stress-free: the element X changes", "AlN with n Ga on cation sites and n La on cation sites, in a cell of 48 formula units, stress-free: the number n changes"], "method": "Plane-wave PAW DFT in our DFT code, with static nuclei, in a neutral periodic cell of 48 formula units, Al36Ga6La6N48. Structures were searched with the learned potential PET-MAD, which also proposed the steps, and relaxed on r²SCAN+rVV10's forces at the k-point (¼, ¼, ¼). Values in r²SCAN, PBEsol and LDA are each relaxed again in that functional, on its own lattice, and HSE06's are single points on the r²SCAN+rVV10 structures. Energies, gaps and charges are taken on four k-points that include Γ, after a search for lower electronic states, which also tries spin in the main method, and in the others if the gap is narrow. A gap is between the last filled and the first empty level there, a defect's included. The smooth cutoff is centred at 570 eV, or 510 eV in HSE06. The cell's size and c/a are free, and it keeps its hexagonal shape. The cations are in one fixed quasi-random arrangement. Coordinations are Hoppe's effective ones, with their weighted bond lengths. The dopants' and vacancies' sites aren't searched again in the reversed state, so it can differ in energy. Uniform reversal is a climbing elastic band on which the columns of atoms along c are held in step. The atoms are otherwise free. A barrier is its top over the starting state. That top wasn't tested for a second unstable direction, so a lower way may lie beside it. The polarisation is half the charge that a reversal moves along c, by Berry phases. Those phases, and the images' and the reversed state's energies, are at (¼, ¼, ¼). The steepest slope is the field along c at which the band's own path would run downhill throughout. Nothing is relaxed in a field, so it only estimates the intrinsic coercive field. Real films switch by nuclei and moving walls, at lower fields. The free path holds no atoms, and its barrier depends on the cell's size. It was searched with PET-MAD, on which its way between the saddles rests. The other methods have only the saddle that is highest in the main one.", "known_errors": ["The checks against measurements give mean differences, for r²SCAN+rVV10 unless another method is named. Our marks were set beforehand. A value's is in brackets, and changes between compositions or stresses have to be within 50% of their size, with 80% going the right way.", "The polarisation, against the remanent one of AlScN, AlBN, AlYN, AlGdN, GaScN and ZnMgO films: 7% off on 15 values (mark 10%); the changes are 37% off; 6 of 6 go the right way. This met our marks.", "The steepest slope of a uniform reversal's energy against its polarisation, in stress-free cells, against alloy films' coercive fields: 4.0 times as large on 9 values (mark 50%). This missed our marks. In clamped AlScN it's 6 times. Films switch by nuclei and moving walls.", "That slope's relative changes, against those of coercive fields: the changes are 39% off; 12 of 14 go the right way. This met our marks.", "Barriers have no measured values. Other dopants weren't checked, nor the effects of vacancies.", "VASP's r²SCAN+rVV10 differs by 1% on 6 barriers (of 228 meV per formula unit on average).", "In undoped crystals, on 24 barriers (of 409 meV per formula unit on average), the differences from the RPA are 3% for r²SCAN+rVV10, 4% for r²SCAN, 8% for PBEsol, 4% for LDA and 2% for HSE06.", "The free path is searched twice, the second time harder, and the lower sound one is kept. ", "Our DFT code warns that the Berry phases' mesh is coarse, but 2×2×4 k-points changed 7 polarisations by 0.2% at most.", "Another quasi-random arrangement of the dopants changed 12 uniform barriers by 4% on average, and 19 meV per formula unit at most."], "starting_state": {"r²SCAN+rVV10": {"a_A": 3.217, "c_A": 5.162, "c_over_a": 1.605, "mean_u": 0.3816, "least_and_most_buckling_of_a_column_A": [0.39, 0.73], "volume_per_cation_site_A3": 23.13, "by_element": {"Al": {"coordination": 4.0, "bond_A": 1.909, "bader_charge_e": 2.49}, "La": {"coordination": 3.9, "bond_A": 2.313, "bader_charge_e": 1.79}, "Ga": {"coordination": 3.9, "bond_A": 1.975, "bader_charge_e": 1.62}, "N": {"coordination": 3.6, "bond_A": 1.922, "bader_charge_e": -2.29}}}, "gap_eV": {"r²SCAN+rVV10": 2.79, "HSE06": 3.61}}, "uniform_reversal": {"by the layered hexagonal structure": {"motion": "Each buckled layer flattens, and buckles the other way.", "barrier_meV_per_formula_unit": {"r²SCAN+rVV10": 309.0, "r²SCAN": 314.5, "PBEsol": 264.6, "LDA": 271.2, "HSE06": 303.7}, "polarisation_uC_per_cm2": {"r²SCAN+rVV10": 125.4, "r²SCAN": 125.0, "PBEsol": 124.5, "LDA": 126.6}, "steepest_slope_as_a_field_there_and_back_MV_per_cm": {"r²SCAN+rVV10": [31.6, 31.7], "r²SCAN": [32.1, 32.2], "PBEsol": [28.1, 28.1], "LDA": [28.9, 29.0]}, "reversed_state's_energy_meV_per_formula_unit": {"r²SCAN+rVV10": 2.7, "r²SCAN": 2.3, "PBEsol": 2.6, "LDA": 3.3}, "r²SCAN+rVV10": {"anions'_mean_travel_against_the_cations_A": 1.22, "effective_charge_of_an_anion_over_that_travel_e": -2.97, "images": {"charge_switched_uC_per_cm2": [0.0, 6.5, 17.1, 33.1, 56.7, 88.7, 126.2, 161.1, 192.3, 216.3, 232.9, 243.9, 250.7], "energy_meV_per_formula_unit": [0.0, 16.2, 63.7, 132.6, 210.7, 279.8, 308.9, 283.0, 217.8, 140.3, 69.9, 20.2, 2.7], "largest_force_left_eV_per_A": 0.04}}, "top": {"r²SCAN+rVV10": {"a_A": 3.398, "c_A": 4.508, "c_over_a": 1.327, "mean_u": 0.5006, "least_and_most_buckling_of_a_column_A": [-0.03, 0.02], "volume_per_cation_site_A3": 22.53, "by_element": {"Al": {"coordination": 4.0, "bond_A": 1.933, "bader_charge_e": 2.5}, "La": {"coordination": 4.5, "bond_A": 2.336, "bader_charge_e": 1.79}, "Ga": {"coordination": 4.2, "bond_A": 2.012, "bader_charge_e": 1.65}, "N": {"coordination": 3.7, "bond_A": 1.945, "bader_charge_e": -2.31}}}, "gap_eV": {"r²SCAN+rVV10": 2.21, "HSE06": 2.86}}}}, "lowest_free_path_found": {"search": "PET-MAD relaxed 10 paths, towards 1 reversed state. The one that was kept, by its r²SCAN+rVV10 top, began as the route by the layered hexagonal structure, taken by single columns. It has 21 high summits in PET-MAD, of which r²SCAN+rVV10 refined 1.", "barrier_meV_per_formula_unit": {"r²SCAN+rVV10": 48.3, "r²SCAN": 44.3, "PBEsol": 49.3, "LDA": 52.2, "HSE06": 44.5}, "r²SCAN+rVV10": {"barrier_eV_per_cell": 2.32, "barrier_over_the_lowest_uniform_one": 0.16, "columns_at_the_top": {"under a fifth of the way": 16, "on their way": 1, "over four fifths of the way": 7}}, "top": {"r²SCAN+rVV10": {"a_A": 3.228, "c_A": 5.222, "c_over_a": 1.618, "mean_u": 0.4411, "least_and_most_buckling_of_a_column_A": [-0.73, 0.76], "volume_per_cation_site_A3": 23.57, "by_element": {"Al": {"coordination": 3.9, "bond_A": 1.901, "bader_charge_e": 2.49}, "La": {"coordination": 4.0, "bond_A": 2.339, "bader_charge_e": 1.82}, "Ga": {"coordination": 3.9, "bond_A": 1.97, "bader_charge_e": 1.63}, "N": {"coordination": 3.5, "bond_A": 1.913, "bader_charge_e": -2.3}}}, "gap_eV": {"r²SCAN+rVV10": 2.49, "HSE06": 3.3}}}, "changes": {"from": "AlN, stress-free", "the barrier to uniform reversal by the layered hexagonal structure, in meV per formula unit": {"r²SCAN+rVV10": 82.8, "r²SCAN": 79.7, "PBEsol": 70.1, "LDA": 77.1, "HSE06": 80.1, "methods_agree_on_the_sign": "yes"}, "the barrier on the lowest free path found, in meV per formula unit": {"r²SCAN+rVV10": -46.7, "r²SCAN": -47.1, "PBEsol": -43.2, "LDA": -43.8, "HSE06": -47.5, "methods_agree_on_the_sign": "yes"}, "the polarisation that reverses by the layered hexagonal structure, in μC/cm²": {"r²SCAN+rVV10": -9.6, "r²SCAN": -9.7, "PBEsol": -9.3, "LDA": -9.4, "methods_agree_on_the_sign": "yes"}}, "r²SCAN+rVV10_structure_at_the_top_by_the_layered_hexagonal_structure": {"cell_A": [[10.193, 0.0, 0.0], [0.0, 11.77, 0.0], [0.0, 0.0, 9.015]], "fractional_positions": {"Al": "0.9934 0.0071 0.9642; 0.1526 0.2428 0.9692; 0.9954 0.1617 0.2240; 0.1686 0.4078 0.1932; 0.9945 0.0050 0.4807; 0.1533 0.2454 0.4707; 0.9977 0.1642 0.7168; 0.1624 0.4054 0.7399; 0.9955 0.4982 0.9366; 0.0063 0.6760 0.2536; 0.1605 0.9321 0.2413; 0.0006 0.4967 0.5016; 0.1628 0.7678 0.4830; 0.9943 0.6687 0.6987; 0.1612 0.9282 0.7107; 0.3214 0.1694 0.2331; 0.5058 0.3945 0.2215; 0.5066 0.2399 0.4705; 0.3469 0.4907 0.9540; 0.5045 0.7588 0.9371; 0.4965 0.9346 0.2274; 0.4987 0.7671 0.4993; 0.5011 0.9302 0.7157; 0.8374 0.2422 0.9526; 0.6762 0.1545 0.2438; 0.6716 0.9954 0.4737; 0.8361 0.2467 0.4848; 0.6747 0.1560 0.6977; 0.8341 0.4115 0.7165; 0.6718 0.5062 0.9350; 0.8315 0.7503 0.9502; 0.8425 0.9197 0.2323; 0.6725 0.4983 0.4970; 0.8344 0.7551 0.4887; 0.6690 0.6745 0.7149; 0.8351 0.9191 0.7114", "La": "0.1524 0.7501 0.9756; 0.5071 0.2374 0.9672; 0.3290 0.6588 0.2214; 0.3264 0.4924 0.4696; 0.8533 0.4202 0.2173; 0.6646 0.6744 0.2185", "Ga": "0.3258 0.0034 0.9736; 0.3318 0.0066 0.4727; 0.3245 0.1653 0.7120; 0.5068 0.4086 0.7132; 0.3326 0.6729 0.7204; 0.6771 0.9898 0.9697", "N": "0.9982 0.0054 0.2264; 0.1506 0.2481 0.2184; 0.9960 0.1637 0.4804; 0.1377 0.3990 0.4746; 0.9943 0.0031 0.7192; 0.1594 0.2447 0.7229; 0.9942 0.1664 0.9612; 0.1550 0.4090 0.9566; 0.0549 0.5280 0.2205; 0.1476 0.7756 0.2596; 0.9966 0.6631 0.4877; 0.1590 0.9315 0.4844; 0.0032 0.4999 0.7186; 0.1519 0.7613 0.7059; 0.9642 0.6491 0.9657; 0.1566 0.9396 0.9680; 0.3280 0.0069 0.2315; 0.5068 0.2333 0.2455; 0.3241 0.1766 0.4600; 0.5280 0.4004 0.4850; 0.3303 0.0012 0.7161; 0.5034 0.2325 0.6956; 0.3047 0.1620 0.9851; 0.5158 0.4309 0.9470; 0.3418 0.4514 0.1843; 0.4857 0.7839 0.2188; 0.3330 0.6970 0.4985; 0.5024 0.9274 0.4818; 0.3262 0.4865 0.7355; 0.5078 0.7662 0.7193; 0.3607 0.6560 0.9442; 0.4991 0.9240 0.9613; 0.6711 0.9940 0.2360; 0.8337 0.2286 0.2281; 0.6758 0.1589 0.4752; 0.8366 0.4166 0.4930; 0.6721 0.9963 0.7082; 0.8327 0.2460 0.7096; 0.6996 0.1461 0.9665; 0.8331 0.4091 0.9404; 0.6466 0.4833 0.2191; 0.8598 0.7640 0.2318; 0.6624 0.6714 0.4934; 0.8373 0.9178 0.4775; 0.6769 0.5067 0.7142; 0.8350 0.7559 0.7076; 0.6677 0.6744 0.9399; 0.8425 0.9090 0.9668"}}, "run_times": ["one route's r²SCAN+rVV10 relaxations and elastic bands in our DFT code, with starts and steps from PET-MAD (96 atoms): 780 s on 8 vCPUs (AMD EPYC 9755).", "a search for paths with PET-MAD, and its r²SCAN+rVV10 saddles in our DFT code, 2 runs (96 atoms): 1,919 to 6,937 s each on 16 vCPUs (Intel Xeon 6975P-C, Intel Xeon Platinum 8488C).", "r²SCAN+rVV10 single points in our DFT code, with a search for lower electronic states and Bader charges (96 atoms): 514 s on 8 vCPUs (AMD EPYC 9755).", "the phases, bands and saddle relaxed again in r²SCAN, in our DFT code, with steps from PET-MAD (96 atoms): 820 s on 8 vCPUs (AMD EPYC 9755).", "r²SCAN single points in our DFT code, with a search for lower electronic states (96 atoms): 118 s on 8 vCPUs (AMD EPYC 9755).", "the phases, bands and saddle relaxed again in PBEsol, in our DFT code, with steps from PET-MAD (96 atoms): 503 s on 8 vCPUs (AMD EPYC 9755).", "PBEsol single points in our DFT code, with a search for lower electronic states (96 atoms): 72 s on 8 vCPUs (AMD EPYC 9755).", "the phases, bands and saddle relaxed again in LDA, in our DFT code, with steps from PET-MAD (96 atoms): 539 s on 8 vCPUs (AMD EPYC 9755).", "LDA single points in our DFT code, with a search for lower electronic states (96 atoms): 95 s on 8 vCPUs (AMD EPYC 9755).", "HSE06 single points in our DFT code, with a search for lower electronic states (96 atoms): 37 s on one H100.", "r²SCAN+rVV10 single points in our DFT code, with a search for lower electronic states and Berry phases (96 atoms): 207 s on 8 vCPUs (AMD EPYC 9755).", "r²SCAN single points in our DFT code, with a search for lower electronic states and Berry phases (96 atoms): 225 s on 8 vCPUs (AMD EPYC 9755).", "PBEsol single points in our DFT code, with a search for lower electronic states and Berry phases (96 atoms): 112 s on 8 vCPUs (AMD EPYC 9755).", "LDA single points in our DFT code, with a search for lower electronic states and Berry phases (96 atoms): 95 s on 8 vCPUs (AMD EPYC 9755)."]}